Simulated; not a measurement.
{"formula": "Zn4(P2Se6)3", "space_group": "C2/m", "property": "orbital make-up of the electronic states", "method": {"name": "r²SCAN+rVV10, with Löwdin's projections of the states", "program": "our DFT code", "known_error": "In our tests on 61 crystals, our DFT code and VASP agreed within 0.05 eV on a centre and 1 point on a share nine times in ten, but another choice of orbitals often changes a share by 10 to 60% of itself, and typically moves a centre by 0.1 eV, or by 0.3 for an early metal's d and 0.7 for a metal's p."}, "notes": ["Our DFT code projects the states on free atoms' orbitals, made orthogonal by Löwdin's method, and our own script averages over energy, so counts and shares are approximate.", "A shell's centre is the mean energy of the middle 80% of its filled states, over all its element's atoms, and its marks are the means around their 10% and 90% points. Its count includes its share of the bonds, so a formally empty shell has one too.", "In our tests against measurement (in arXiv:1505.05245 and arXiv:2007.11150), r²SCAN put the d states of Zn and Cd 1.6 to 3.2 eV too high.", "Energies are from the valence-band top, and states are counted down to −17 eV. A shell may have gaps between its marks, so its centre is a mean and needn't be a level. Weight in a distant band can pull a mark far out, and the centre too.", "The shares of the highest filled and the lowest empty state are means over any states that are degenerate with them. Those within 0.3 eV can differ, since a flatter band nearby can outweigh that state.", "The rest of the states lies in shells that aren't named, such as most elements' outer s, or in no orbital, as between the atoms. Most metals' empty p shells aren't projected on, so their neighbours' counts and shares take in part of that weight.", "These states are calculated without spin–orbit coupling, which would split Se 4p."], "caution": "The crystal's structure or ground state is in some doubt; see the notes after the results.", "values": {"filled_shells": {"Zn 3d": {"electrons_per_atom": 10.0, "centre_eV": -6.64, "lower_mark_eV": -6.8, "upper_mark_eV": -6.2}, "P 3p": {"electrons_per_atom": 3.0, "centre_eV": null, "lower_mark_eV": null, "upper_mark_eV": -3.3}, "Se 4p": {"electrons_per_atom": 4.5, "centre_eV": -2.61, "lower_mark_eV": -6.4, "upper_mark_eV": -0.6}}, "shares_within_0.3_eV_of_the_valence_band_top_percent": {"Se 4p": 96, "Zn 3d": 1, "P 3p": 1, "the rest": 2}, "shares_within_0.3_eV_of_the_conduction_band_bottom_percent": {"Se 4p": 62, "P 3p": 13, "the rest": 25}, "shares_of_the_highest_filled_state_percent": {"Se 4p": 96, "Zn 3d": 1, "the rest": 2}, "shares_of_the_lowest_empty_state_percent": {"Se 4p": 64, "P 3p": 10, "the rest": 26}}, "structure": {"cell": {"a": 19.1, "b": 11.138, "c": 6.776, "beta": 95.94}, "sites": [["Zn", "8j", 0.1258, 0.174, 0.1812], ["P", "4i", 0.0235, 0, 0.8544], ["P", "4i", 0.2794, 0, 0.1279], ["P", "4i", 0.3754, 0, 0.7873], ["Se", "4i", 0.0751, 0, 0.352], ["Se", "4i", 0.2553, 0, 0.7879], ["Se", "4i", 0.3983, 0, 0.1258], ["Se", "8j", 0.0817, 0.1665, 0.8301], ["Se", "8j", 0.0809, 0.3469, 0.3526], ["Se", "8j", 0.2525, 0.1676, 0.266]], "relaxed_in": "r²SCAN+rVV10", "starting_structure": "a guess, made by putting other elements into another crystal's structure, and relaxing or resizing it with learned potentials"}, "ground_state": {"method": "r²SCAN+rVV10", "program": "our DFT code", "energy_above_hull_meV_per_atom": 9, "magnetic_order": "none"}, "notes_on_the_results": {"notes": ["Part of P 3p lies far down, among the s bands, which pull its lower mark down to −13.5 eV, and can pull its centre too, which comes out at −6.69 eV, so neither is given as a value.", "The remaining notes are on the crystal's structure and ground state.", "At its size, the gap in r²SCAN+rVV10 is typically 20 to 40% too narrow, by our tests, and can be under half the real one."]}, "run_times": {"this_property": ["Our DFT code, r²SCAN+rVV10 single point with density of states (28 atoms, 36 k-points, 324-point k-mesh for the density of states): 3.4 min on 16 vCPUs (Intel Xeon)."]}}